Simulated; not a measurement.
{"formula": "TlAgFe2I8", "space_group": "C2/m", "property": "altermagnetism and spin splitting", "method": {"name": "r²SCAN+U+rVV10 (U = 2.5 eV on Fe)", "program": "dft", "known_error": "Its classing of a given order agreed with a second analysis for all 137 antiferromagnets in our tests, so it is as sure as the calculated order and structure."}, "notes": ["These values belong to the calculated collinear order, which may well not be the real one, and another order would have others.", "In the calculated order, spins are opposed in all of the Fe–Fe pairs at 5.43 Å and in none at 5.84 Å. The real crystal's pattern can be another.", "The values leave out spin–orbit coupling.", "The remaining notes are on the crystal's structure and ground state.", "In our tests on five chlorides and bromides, the gap in r²SCAN with a U was up to 1.5 eV too narrow.", "With spin–orbit coupling a gap in r²SCAN+U+rVV10 is usually too narrow, so it needn't be nearer the real one than the gap without.", "r²SCAN+U+rVV10 can choose the wrong magnetic order, or give one to a crystal that really has none."], "caution": "The crystal's structure or ground state is in some doubt; see the notes after the results.", "values": {"is_altermagnet": false, "largest_spin_moment_within_a_sphere_μB": 3.8}, "structure": {"cell": {"a": 11.652, "b": 8.295, "c": 9.882, "beta": 95.23}, "sites": [["Tl", "2a", 0, 0, 0], ["Ag", "2c", 0, 0, 0.5], ["Fe", "4i", 0.3831, 0, 0.7256], ["I", "4i", 0.2522, 0, 0.505], ["I", "4i", 0.2939, 0, 0.9512], ["I", "8j", 0.0176, 0.2522, 0.7222]], "relaxed_in": "r²SCAN+U+rVV10 (U = 2.5 eV on Fe)", "starting_structure": "a calculated one from the Alexandria database"}, "ground_state": {"method": "r²SCAN+U+rVV10", "program": "dft", "energy_above_hull_meV_per_atom": 82, "magnetic_order": "antiferromagnetic"}, "notes_on_the_results": {"notes": ["It isn't an altermagnet, since a translation takes one spin's atoms to the other's, which makes the two spins' bands the same at every k-point. None of the orders that were searched is one.", "The remaining notes are on the crystal's structure and ground state.", "In its magnetic order, a distortion shifts atoms by up to 0.02 Å, which is averaged out in the structure that is given.", "The ground state's band edges weren't searched for again with spin–orbit coupling, so its gap with that may be too wide."]}}